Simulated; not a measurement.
{"formula": "TlSrFe2Cl8", "space_group": "C2/m", "property": "a calculation that gave no result", "of": {"calculation": "a sum over the Fermi surface"}, "method": {"name": "a sum over the Fermi surface, for the crystal as relaxed in r²SCAN+U+rVV10 (U = 2.5 eV on Fe)", "program": "dft"}, "notes": ["The remaining notes are on the crystal's structure and ground state.", "r²SCAN+U+rVV10 can choose the wrong magnetic order, or give one to a crystal that really has none."], "caution": "The crystal's structure or ground state is in some doubt; see the notes after the results.", "structure": {"cell": {"a": 9.99, "b": 7.27, "c": 9.75, "beta": 95.96}, "sites": [["Tl", "2a", 0, 0, 0], ["Sr", "2c", 0, 0, 0.5], ["Fe", "4i", 0.4111, 0, 0.7436], ["Cl", "4i", 0.2902, 0, 0.5323], ["Cl", "4i", 0.315, 0, 0.9382], ["Cl", "8j", 0.0449, 0.2471, 0.7356]], "relaxed_in": "r²SCAN+U+rVV10 (U = 2.5 eV on Fe)", "starting_structure": "a calculated one from the Alexandria database"}, "ground_state": {"method": "r²SCAN+U+rVV10", "program": "dft", "energy_above_hull_meV_per_atom": 108, "magnetic_order": "ferromagnetic", "kind_of_order_is_decided_in_this_method": false}, "notes_on_the_results": {"notes": ["The sums over the Fermi surface didn't settle. Its pockets are too small for the densest k-meshes that were used.", "The remaining notes are on the crystal's structure and ground state.", "The crystal's relaxation moved far from the starting structure.", "The magnetic order is undecided, since the lowest states are too close to rank with confidence.", "The ground state's Fermi level lies about 0.2 eV above a gap of about 1.2 eV, with 1 electron between them for every 12 atoms, and about 0.1 eV below a gap of about 1.5 eV, with 1 hole between them for every 12 atoms.", "The crystal comes out as a metal with its U, which suits insulators: a U favours moments, and an order of charges or orbitals that would open a gap can be missed."]}, "run_times": {"this_calculation": ["r²SCAN+U+rVV10 single point with band energies, 27 runs (12 atoms, 256 k-points, spin-polarised): from 30 s (bands at 72 k-points) to 2.9 min (bands at 651 k-points) on 16 vCPUs, summing to 41 min.", "BoltzTraP2, band interpolation and Boltzmann transport, 4 runs (12 atoms, 2 bands): from 2 s (72 irreducible k-points) to 5 s (1,242 irreducible k-points) on 4 vCPUs (AMD EPYC), summing to 11 s.", "BoltzTraP2, band interpolation and Boltzmann transport, 2 runs (12 atoms, 2 bands): 26 s (3,728 irreducible k-points) and 5.5 min (10,428 irreducible k-points) on 32 vCPUs (AMD EPYC).", "Together these used 14 vCPU-hours."]}}